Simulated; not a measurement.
{"formula": "C14H8Br2F2O2", "space_group": "P2_1/c", "property": "relaxed structure and formation energy", "method": {"name": "r²SCAN+rVV10", "program": "dft", "known_error": "On molecular and organic crystals with hydrogen in our tests, none with a Hubbard U, it put 14 formation energies 0.1 eV per atom below their measured enthalpies, and made volumes 5% too small, on average. Its competing phases and elements may have used any of our builds. Put on one zero, their energies agreed within 0.13 meV per atom in nine of ten, but about one magnetic run in fifty ended in another state."}, "notes": ["A learned potential took the relaxation's first steps, and DFT finished it. No distortion of lower symmetry was looked for, except any that an order of spins or orbitals brings, so the crystal may be unstable against one.", "The hull is built from a list of measured and predicted phases of these elements, in the same method. Most of those were relaxed by a learned potential and then loosely by DFT, which in a few left the potential's cell as it was.", "The formation energy leaves out zero-point energy, which matters with so much hydrogen.", "The cohesive energy is relative to free atoms, and not to free molecules.", "An organic compound can lie far above the hull and still keep, since its bonds change only over high barriers.", "The groups are judged by their atoms' distances, and leave out bonds to metals.", "A label such as C1 counts that element's sites, in the structure's order.", "The formation energy is relative to graphite, H₂ molecules, O₂ molecules, solid Br₂ and F₂ molecules.", "Our list of phases has no other structure of this formula, so none was compared.", "In a crystal of molecules, the gap in r²SCAN+rVV10 was typically 35 to 45% narrower than by G₀W₀ in our tests."], "structure": {"cell": {"a": 3.956, "b": 5.605, "c": 28.905, "beta": 92.19}, "sites": [["C", "4e", -0.0046, 0.1611, 0.0922], ["C", "4e", 0.0522, 0.5973, 0.3622], ["C", "4e", 0.0685, 0.246, 0.1731], ["C", "4e", 0.0982, 0.5573, 0.4856], ["C", "4e", 0.1593, 0.1298, 0.5808], ["C", "4e", 0.2333, 0.0445, 0.6618], ["C", "4e", 0.2799, 0.5197, 0.1161], ["H", "4e", 0.0334, 0.1979, 0.2088], ["H", "4e", 0.1817, 0.0669, 0.8542], ["H", "4e", 0.1962, 0.0817, 0.5451], ["H", "4e", 0.4093, 0.6831, 0.1075], ["O", "4e", 0.132, -0.0007, 0.9412], ["Br", "4e", 0.4011, 0.6574, 0.2103], ["F", "4e", 0.297, 0.7363, 0.5015]], "relaxed_in": "r²SCAN+rVV10", "before_relaxation": {"source": "a measured one from the Crystallography Open Database", "space_group": "P2_1/c", "cell": {"a": 4.093, "b": 5.669, "c": 28.901, "beta": 91.42}, "sites": [["C", "4e", 0.0014, 0.1573, 0.0925], ["C", "4e", 0.0488, 0.5948, 0.3621], ["C", "4e", 0.0729, 0.2415, 0.173], ["C", "4e", 0.0929, 0.5534, 0.4857], ["C", "4e", 0.1646, 0.1383, 0.5807], ["C", "4e", 0.2381, 0.0548, 0.6616], ["C", "4e", 0.284, 0.5065, 0.1158], ["H", "4e", 0.042, 0.2012, 0.2048], ["H", "4e", 0.1651, 0.047, 0.8549], ["H", "4e", 0.1944, 0.0978, 0.5488], ["H", "4e", 0.3982, 0.649, 0.1084], ["O", "4e", 0.128, 0.001, 0.9408], ["Br", "4e", 0.4015, 0.6436, 0.2097], ["F", "4e", 0.292, 0.7283, 0.5017]]}}, "values": {"formation_energy_eV_per_atom": -0.193, "energy_above_hull_meV_per_atom": 342, "cohesive_energy_eV_per_atom": 5.09, "band_gap_eV": 3.97, "gap_is_direct": true, "least_direct_gap_eV": 3.97, "density_g_per_cm3": 2.11, "volume_Å3_per_atom": 11.44, "magnetic_order": "none", "covalent_groups_of_non_metals_per_formula_unit": {"C14H8Br2F2O2": 1}, "dimensions_of_bonding": 0, "is_polar": false, "nearest_neighbours_Å": {"C–H": 1.08, "C–C": 1.33, "C–O": 1.33, "C–F": 1.35, "C–Br": 1.9}, "neighbours": {"C1": "2 C at 1.38 and 1.39 Å and 1 O at 1.40 Å", "C2, C3, C5 and C7": "1 H at 1.08 Å and 2 C at 1.38 to 1.39 Å (C–C–C 119°)", "C4": "1 C at 1.33 Å, 1 O at 1.33 Å and 1 F at 1.35 Å", "C6": "2 C at 1.39 Å (122° apart) and 1 Br at 1.90 Å", "H1, H2, H3 and H4": "1 C at 1.08 Å", "O": "2 C at 1.33 and 1.40 Å (118° apart)", "Br": "1 C at 1.90 Å", "F": "1 C at 1.35 Å"}, "lowest_mixture_of_other_formulas": [{"formula": "C", "share_of_atoms": 0.5}, {"formula": "(H3O)Br", "space_group": "R3m", "share_of_atoms": 0.357, "formation_energy_eV_per_atom": -0.827, "structure_is_from": "the Materials Project"}, {"formula": "HF", "space_group": "Cmc2_1", "share_of_atoms": 0.143, "formation_energy_eV_per_atom": -1.678, "structure_is_from": "our own calculations"}], "energy_above_that_mixture_meV_per_atom": 342}, "measured": ["Measured at 153 K: a = 4.093 Å, b = 5.669 Å, c = 28.901 Å and β = 91.42° (Moody et al., Organic & Biomolecular Chemistry, 2011; COD 7151846). The relaxed volume is 4.5% smaller. In the measured cell, the relaxed fractional coordinates put every atom but H within 0.08 Å of its measured place, and every H within 0.20 Å. A measured place of H is often rough, above all where it was found with X-rays, which hardly see H and put it too near the atom that it is bonded to. One C atom's nearest C in the measured crystal lies at 1.29 Å, and in the relaxed one those two lie 1.33 Å apart. Either the calculation or the measurement may be at fault, since published coordinates are often much less sure than the cell."], "notes_on_the_results": {"notes": ["The strongest bonds, judged by their lengths, form separate C₁₄H₈O₂Br₂F₂ groups, and the shortest contact between those is H–F at 2.35 Å. Between atoms other than H it is C–F at 2.92 Å.", "No moments survive from a start with parallel spins.", "The band gap is direct, at a point near k = (0.5, 0.47, 0). Here k is in the reciprocal axes of the conventional cell."]}, "run_times": {"relaxation_and_ground_state": ["The learned potential PET-MAD, first guess at the structure, which DFT may not use (56 atoms): 16 s on 4 vCPUs (Intel Xeon).", "r²SCAN+rVV10 single point (56 atoms, 20 k-points, spin-polarised): 8 s on 16 vCPUs (AMD EPYC).", "r²SCAN+rVV10 relaxation, 3 runs (56 atoms): from 9 s (60 k-points, 2 steps) to 35 s (20 k-points, 12 steps) on 16 vCPUs, summing to 57 s.", "r²SCAN+rVV10 single point with band energies, 4 runs (56 atoms, 20 k-points): from 6 s (bands at 19 k-points) to 16 s (bands at 10 k-points) on 16 vCPUs, summing to 44 s.", "Together these used 30 vCPU-minutes."]}}